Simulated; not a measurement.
{"formula": "C8H16CaO9P2", "space_group": "C2/c", "property": "electric field gradients and quadrupole couplings", "method": {"name": "r²SCAN+rVV10", "program": "dft", "known_error": "In our tests on 74 crystals, 83 quadrupole couplings of various elements lay typically 10% from the measured ones, and within 25% four times in five, though small ones can be far off."}, "notes": ["The gradients are for atoms at rest. Vzz is the tensor's principal value of largest size. A coupling is the size of eQVzz/h, for the isotope's tabulated quadrupole moment Q (Stone, IAEA, INDC(NDS)-0833, 2021). A site's number counts its element's sites in the structure's order.", "Our tests had no ²H. Where water or a CH₃, NH₃ or NH₄ group turns, a measured coupling is an average, and can be far smaller.", "The remaining notes are on the crystal's structure and ground state.", "The gap in r²SCAN+rVV10 is typically 20 to 30% too narrow, by our tests."], "caution": "Some of these results are doubtful; see the notes after them.", "values": {"sites": {"Ca": {"Vzz_1e21_V_per_m2": -1.57, "asymmetry": 0.25, "isotope": "43Ca", "quadrupole_coupling_size_MHz": 1.54, "highest_NQR_line_MHz": 0.329}, "H1": {"Vzz_1e21_V_per_m2": 4.03, "asymmetry": 0.11, "isotope": "2H", "quadrupole_coupling_size_MHz": 0.279, "highest_NQR_line_MHz": 0.217}, "H2": {"Vzz_1e21_V_per_m2": 3.52, "asymmetry": 0.12, "isotope": "2H", "quadrupole_coupling_size_MHz": 0.243, "highest_NQR_line_MHz": 0.19}, "H3": {"Vzz_1e21_V_per_m2": 3.74, "asymmetry": 0.12, "isotope": "2H", "quadrupole_coupling_size_MHz": 0.258, "highest_NQR_line_MHz": 0.202}, "H4": {"Vzz_1e21_V_per_m2": 1.94, "asymmetry": 0.18, "isotope": "2H", "quadrupole_coupling_size_MHz": 0.134, "highest_NQR_line_MHz": 0.107}, "H5": {"Vzz_1e21_V_per_m2": 2.7, "asymmetry": 0.03, "isotope": "2H", "quadrupole_coupling_size_MHz": 0.187, "highest_NQR_line_MHz": 0.142}, "H6": {"Vzz_1e21_V_per_m2": 2.84, "asymmetry": 0.07, "isotope": "2H", "quadrupole_coupling_size_MHz": 0.196, "highest_NQR_line_MHz": 0.151}, "H7": {"Vzz_1e21_V_per_m2": 2.69, "asymmetry": 0.04, "isotope": "2H", "quadrupole_coupling_size_MHz": 0.186, "highest_NQR_line_MHz": 0.141}, "H8": {"Vzz_1e21_V_per_m2": 2.87, "asymmetry": 0.07, "isotope": "2H", "quadrupole_coupling_size_MHz": 0.198, "highest_NQR_line_MHz": 0.152}, "C1": {"Vzz_1e21_V_per_m2": 0.53, "asymmetry": 0.84}, "C2": {"Vzz_1e21_V_per_m2": 2.51, "asymmetry": 0.61}, "C3": {"Vzz_1e21_V_per_m2": 2.75, "asymmetry": 0.16}, "C4": {"Vzz_1e21_V_per_m2": 2.7, "asymmetry": 0.22}, "P": {"Vzz_1e21_V_per_m2": 3.76, "asymmetry": 0.31}, "O1": {"Vzz_1e21_V_per_m2": -14.9, "asymmetry": 0.79, "Vzz_axis": "at 89° to the line to its nearest atom, an H", "isotope": "17O", "quadrupole_coupling_size_MHz": 9.2, "highest_NQR_line_MHz": 2.52}, "O2": {"Vzz_1e21_V_per_m2": 7.6, "asymmetry": 0.14, "Vzz_axis": "towards a neighbouring P", "isotope": "17O", "quadrupole_coupling_size_MHz": 4.71, "highest_NQR_line_MHz": 1.41}, "O3": {"Vzz_1e21_V_per_m2": 7.87, "asymmetry": 0.39, "Vzz_axis": "towards a neighbouring P", "isotope": "17O", "quadrupole_coupling_size_MHz": 4.87, "highest_NQR_line_MHz": 1.42}, "O4": {"Vzz_1e21_V_per_m2": -13.4, "asymmetry": 0.81, "Vzz_axis": "at 88° to the line to its nearest atom, an H", "isotope": "17O", "quadrupole_coupling_size_MHz": 8.27, "highest_NQR_line_MHz": 2.26}, "O5": {"Vzz_1e21_V_per_m2": 10.4, "asymmetry": 0.81, "Vzz_axis": "at 37° to the line to its nearest atom, an H", "isotope": "17O", "quadrupole_coupling_size_MHz": 6.42, "highest_NQR_line_MHz": 1.75}}}, "structure": {"cell": {"a": 22.361, "b": 7.03, "c": 9.056, "beta": 104.18}, "sites": [["Ca", "4e", 0, 0.2193, 0.25], ["H", "8f", 0.0118, 0.2065, 0.6765], ["H", "8f", 0.0716, 0.0248, 0.576], ["H", "8f", 0.0882, 0.1902, 0.0616], ["H", "8f", 0.0875, 0.4494, 0.8701], ["H", "8f", 0.1601, 0.2165, 0.7618], ["H", "8f", 0.182, -0.0002, 0.5611], ["H", "8f", 0.1883, 0.4523, 0.7767], ["H", "8f", 0.2516, 0.073, 0.8942], ["C", "8f", 0.1684, 0.3401, 0.6959], ["C", "8f", 0.2106, 0.2918, 0.5956], ["C", "8f", 0.2116, 0.1102, 0.5339], ["C", "8f", 0.2494, 0.4306, 0.56], ["P", "8f", 0.093, 0.4216, 0.5938], ["O", "4e", 0, 0.8763, 0.25], ["O", "8f", 0.0574, 0.2596, 0.5021], ["O", "8f", 0.0619, 0.4925, 0.2099], ["O", "8f", 0.0767, 0.0972, 0.1293], ["O", "8f", 0.1038, 0.4152, 0.9834]], "relaxed_in": "r²SCAN+rVV10", "starting_structure": "a measured one from the Crystallography Open Database"}, "ground_state": {"method": "r²SCAN+rVV10", "program": "dft", "energy_above_hull_meV_per_atom": 79, "magnetic_order": "none"}, "notes_on_the_results": {"notes": ["By Löwdin's projections, O1's p orbital along the axis of Vzz holds 1.95 electrons, and the two across it 1.56 each on average; O4's p orbital along the axis of Vzz holds 1.93 electrons, and the two across it 1.57 each on average; O5's p orbital along the axis of Vzz holds 1.48 electrons, and the two across it 1.79 each on average. These counts move charge from anions to cations, so they compare only between sites with like neighbours, and to about 0.03 electron. In our tests such counts followed large changes of a gradient, but not always those of about 10%.", "Where the asymmetry is near 1, Vzz's sign and axis say little."]}, "run_times": {"this_property": ["r²SCAN+rVV10 single point with electric field gradients (72 atoms, 72 k-points): 30 s on 16 vCPUs (AMD EPYC).", "r²SCAN+rVV10 single point (72 atoms, 72 k-points): 46 s on 16 vCPUs (AMD EPYC).", "Together these used 20 vCPU-minutes."]}}